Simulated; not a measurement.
{"formula": "Sr2CaWO6", "space_group": "P2_1/c", "property": "relaxed structure and ground state", "method": {"name": "PBE", "program": "VASP 6.6.1", "in_general": "The crystal is relaxed with density functional theory in VASP, a plane-wave PAW code, using PBE, a GGA functional, with spin. DFT starts from a learned potential's guess (PET-MAD or PET-OMat) where that lies near the starting structure, and from the starting structure too where the guess goes far. A few collinear magnetic orders are tried wherever a moment survives, and the relaxation keeps the starting symmetry unless such an order lowers it. All this is at 0 K, for perfectly ordered crystals, without zero-point energy, spin–orbit coupling, a Hubbard U or long-range dispersion forces. VASP gives the energies, forces and stresses, and our own optimiser moves the atoms and the cell, with the stress corrected for the finite cutoff."}, "structure": {"cell": {"a": 5.796, "b": 5.932, "c": 10.101, "beta": 125.18}, "sites": [["Sr", "4e", 0.2382, 0.0441, 0.7482], ["Ca", "2a", 0, 0, 0], ["W", "2d", 0.5, 0, 0.5], ["O", "4e", 0.1902, 0.1864, 0.4597], ["O", "4e", 0.2685, 0.7322, 0.4506], ["O", "4e", 0.3578, 0.0294, 0.2735]], "relaxed_in": "PBE", "starting_structure": "a measured one from the Crystallography Open Database", "before_relaxation": {"space_group": "P2_1/c", "cell": {"a": 5.8, "b": 5.813, "c": 10.047, "beta": 125.23}, "sites": [["Sr", "4e", 0.2488, 0.0358, 0.7498], ["Ca", "2a", 0, 0, 0], ["W", "2d", 0.5, 0, 0.5], ["O", "4e", 0.181, 0.169, 0.458], ["O", "4e", 0.299, 0.717, 0.46], ["O", "4e", 0.355, 0.018, 0.276]]}}, "values": {"volume_Å3_per_atom": 14.19, "density_g_per_cm3": 5.79, "formation_energy_eV_per_atom": -2.808, "band_gap_eV": 3.14, "least_direct_gap_eV": 3.2, "magnetic_order": "none"}, "measured": ["Measured at 293 K: a = 5.800 Å, b = 5.813 Å, c = 10.047 Å and β = 125.23° (Madariaga et al., Acta Crystallographica B, 2010; COD 2104688). The relaxed volume is 2.6% larger. In the measured cell, the relaxed fractional coordinates put every atom within 0.17 Å of its measured place."], "notes_on_the_results": {"notes": ["Relaxed Sr₂CaWO₆: space group P2_1/c, 20 atoms in the primitive cell, 14.19 Å³ per atom, 5.79 g/cm³", "Neighbours: Sr has 8 O at 2.51 to 2.94 Å [2 more O at 3.36 to 3.45 Å]. Ca has 6 O (4 at 2.32 and 2 at 2.34 Å) [CaO₆ octahedron]. W has 6 O (4 at 1.94 and 2 at 1.95 Å) [WO₆ octahedron]. O1 has 1 W at 1.94 Å, 1 Ca at 2.32 Å and 3 Sr (1 at 2.54, 1 at 2.81 and 1 at 2.89 Å). O2 has 1 W at 1.95 Å, 1 Ca at 2.34 Å and 3 Sr (1 at 2.55, 1 at 2.76 and 1 at 2.94 Å). O3 has 1 W at 1.94 Å, 1 Ca at 2.32 Å and 2 Sr at 2.51 and 2.60 Å. The shortest Sr–Ca distance is 3.39 Å and Sr–W 3.41 Å.", "DFT ends in this structure both from the starting structure and from a learned potential's guess.", "Formation energy: −2.808 eV per atom, from fcc Sr (space group Fm-3m), fcc Ca (space group Fm-3m), bcc W (space group Im-3m) and O₂ molecules.", "Magnetism: no moments survive from a start with parallel spins.", "Band gap (PBE): 3.14 eV, indirect, from a point near k = (0.03, 0.37, 0.26) to Γ. The least direct gap is 3.20 eV, at Γ. Here k is in the reciprocal axes of the conventional cell."]}, "run_times": {"this_calculation": ["VASP, PBE single point, 3 runs (20 atoms): from 58 s to 7.3 min (both of those: 24 k-points, spin-polarised, light settings) on 32 vCPUs, summing to 10 min.", "The learned potential PET-OMat, finite-difference Hessian to precondition DFT's relaxation, 2 runs (20 atoms): 10 to 11 s each on 4 vCPUs (AMD EPYC).", "VASP, PBE relaxation, 2 runs (20 atoms): 2.5 min (24 k-points, 3 steps) and 6.8 min (12 k-points, 6 steps) on 32 vCPUs (AMD EPYC).", "VASP, PBE single point with band energies (20 atoms, 36 k-points, bands at 154 k-points): 4.8 min on 32 vCPUs (AMD EPYC).", "Together these used 13 vCPU-hours."]}}